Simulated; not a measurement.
{"formula": "NaV2O4", "space_group": "P-1", "property": "sound speeds, the Debye temperature, and rough estimates of the thermal conductivity", "method": {"name": "Christoffel's equation for sound, starting from the crystal as relaxed in PBEsol", "program": "dft", "run_in": "PBEsol", "by_quantity": ["Debye temperature, longitudinal speed of sound, transverse speed of sound: PBEsol, from the elastic constants"], "in_general": "The elastic constants, from strained cells in the ground state's own method, give the speeds and the Debye temperature. Cahill's model gives the conductivity of a glass, and Slack's formula a rough one for the crystal, with no scattering calculated and the anharmonicity guessed from Poisson's ratio. In our test on 51 measured crystals, with r²SCAN's elastic constants, Slack's was typically off by a factor of 2.6, either way. The ground state's own program gives the stresses. Our own scripts fit the elastic constants to them, and apply the published formulas."}, "structure": {"cell": {"a": 4.861, "b": 5.59, "c": 6.572, "alpha": 65.08, "beta": 76.52, "gamma": 89.71}, "sites": [["Na", "2i", 0.2489, 0.3115, 0.4925], ["V", "2i", 0.2379, 0.3654, 0.9946], ["V", "2i", 0.2848, 0.8981, 0.0036], ["O", "2i", 0.0171, 0.0337, 0.182], ["O", "2i", 0.0273, 0.538, 0.1866], ["O", "2i", 0.4701, 0.7157, 0.8299], ["O", "2i", 0.486, 0.2468, 0.781]], "relaxed_in": "PBEsol", "starting_structure": "a measured one from the Crystallography Open Database"}, "values": {"longitudinal_sound_speed_of_a_polycrystal_in_km/s": 6.02, "shear_sound_speed_of_a_polycrystal_in_km/s": 3.23, "Debye_mean_of_the_sound_speeds_in_km/s": 3.17, "highest_sound_speed_in_any_direction_in_km/s": 8.64, "lowest_sound_speed_in_any_direction_in_km/s": 1.31, "acoustic_impedance_of_a_polycrystal_in_MRayl": 24.1, "Debye_temperature_from_the_elastic_constants_in_K": 421, "least_lattice_thermal_conductivity_at_300_K_by_Cahill's_model_in_W/(m_K)": 1.17, "lattice_thermal_conductivity_at_300_K_by_Slack's_formula_in_W/(m_K)": 2.6}, "notes_on_the_results": {"notes": ["Sound, from the elastic constants by the DFT code's PBEsol: in a polycrystal 6.02 km/s lengthwise and 3.23 in shear, from a bulk modulus of 89.8 GPa, a shear modulus of 41.7 GPa and a density of 4.01 g/cm³. Its acoustic impedance is 24.1 MRayl.", "The three waves' speeds in km/s are 8.39, 5.04 and 2.32 along a; 8.06, 5.07 and 1.57 along b; 5.06, 3.83 and 2.76 along c. Over all directions they range from 1.31 to 8.64.", "Debye temperature: 421 K, from a mean speed of 3.17 km/s, which is over the single crystal's directions and weights the slowest waves most.", "Cahill's model gives 1.17 W/(m K) at 300 K for the conductivity that its lattice would have as a glass, which is roughly the least that it could have.", "Slack's formula gives 2.6 W/(m K) at 300 K, for 14 atoms in the primitive cell and a Grüneisen parameter of 1.77, which is only guessed from Poisson's ratio, 0.30. No scattering of phonons was calculated."]}, "run_times": {"this_calculation": ["PBEsol relaxation in a fixed cell for the elastic constants, 13 runs (28 atoms, 7×7×7 k-mesh, spin-polarised): from 1.9 min (4 steps) to 10 min (8 steps) on 16 vCPUs, summing to 57 min."]}}